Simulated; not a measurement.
{"formula": "Pt5Ga", "space_group": "Cmmm", "property": "plasma frequency and Fermi velocity", "method": {"name": "r²SCAN", "program": "The DFT code and BoltzTraP2 26.3.1", "known_error": "In our tests on 28 metals, its plasma frequencies missed the measured ones by 13% in the median and were mostly too high, most of all in the magnets Fe and FeSn, at 1.7 and 2.6 times the measured."}, "notes": ["BoltzTraP2 interpolated the bands from 2448 irreducible k-points. The sums over the Fermi surface are at 300 K, without spin–orbit coupling. The plasma frequency is Drude's, unscreened. All electrons are taken to have one mean free path λ, which isn't calculated. Correlations that make electrons heavier are left out."], "structure": {"cell": {"a": 3.946, "b": 11.691, "c": 3.917}, "sites": [["Pt", "2a", 0, 0, 0], ["Pt", "4i", 0, 0.3339, 0], ["Pt", "4j", 0, 0.16, 0.5], ["Ga", "2c", 0.5, 0, 0.5]], "relaxed_in": "r²SCAN", "starting_structure": "a calculated one from the Alexandria database"}, "values": {"plasma_frequency_eV": 4.62, "rms_fermi_velocity_1e5_m_per_s": 3.83, "resistivity_times_mean_free_path_1e-16_ohm_m2": 10.2, "lowest_plasma_frequency_eV": 4.07, "highest_plasma_frequency_eV": 5.13, "resistivity_times_mean_free_path_along_best_axis_1e-16_ohm_m2": 8.5, "resistivity_times_mean_free_path_along_worst_axis_1e-16_ohm_m2": 13.7}, "ground_state": {"method": "r²SCAN", "program": "dft", "energy_above_hull_meV_per_atom": 21, "magnetic_order": "none"}, "notes_on_the_results": {"notes": ["The plasma frequency is 5.13 eV along a, 4.59 along c and 4.07 along b, with a root mean square of 4.62. On their own k-mesh, these sums have 0.84 states per eV and atom at the Fermi level.", "The resistivity times λ is 8.50 × 10⁻¹⁶ Ω m² along a, 9.65 along c and 13.7 along b, with a harmonic mean of 10.2."]}, "run_times": {"this_property": ["r²SCAN single point with band energies, 4 runs (6 atoms, 480 k-points): from 20 s (bands at 149 k-points) to 27 s (bands at 320 k-points) on 4 vCPUs (AMD EPYC), summing to 97 s.", "r²SCAN single point with band energies, 4 runs (6 atoms, 480 k-points): from 7 s (bands at 375 k-points) to 13 s (bands at 1,224 k-points) on 16 vCPUs (AMD EPYC), summing to 43 s.", "BoltzTraP2, band interpolation and Boltzmann transport, 4 runs (6 atoms, 7 bands): from 5 s (375 irreducible k-points) to 36 s (2,448 irreducible k-points) on 4 vCPUs (AMD EPYC), summing to 58 s.", "Together these used 22 vCPU-minutes."]}}